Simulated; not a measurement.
{"formula": "Mg3Ti2Al18", "space_group": "Fd-3m", "property": "plasma frequency and Fermi velocity", "method": {"name": "r²SCAN", "program": "The DFT code and BoltzTraP2 26.3.1", "known_error": "In our tests on 28 metals, its plasma frequencies missed the measured ones by 13% in the median and were mostly too high, most of all in the magnets Fe and FeSn, at 1.7 and 2.6 times the measured."}, "notes": ["BoltzTraP2 interpolated the bands from 1330 irreducible k-points. The sums over the Fermi surface are at 300 K, without spin–orbit coupling. The plasma frequency is Drude's, unscreened. All electrons are taken to have one mean free path λ, which isn't calculated. Correlations that make electrons heavier are left out."], "structure": {"origin_choice": 2, "cell": {"a": 14.657}, "sites": [["Mg", "8a", 0.125, 0.125, 0.125], ["Mg", "16c", 0, 0, 0], ["Ti", "16d", 0.5, 0.5, 0.5], ["Al", "48f", 0.4865, 0.125, 0.125], ["Al", "96g", 0.0589, 0.0589, 0.3253]], "relaxed_in": "r²SCAN", "starting_structure": "a calculated one from the Materials Project"}, "values": {"plasma_frequency_eV": 2.88, "rms_fermi_velocity_1e5_m_per_s": 3.91, "resistivity_times_mean_free_path_1e-16_ohm_m2": 26.4}, "ground_state": {"method": "r²SCAN", "program": "dft", "energy_above_hull_meV_per_atom": 0, "magnetic_order": "none"}, "run_times": {"this_property": ["r²SCAN single point with band energies, 14 runs (46 atoms, 4×4×4 k-mesh): from 14 s (bands at 10 k-points) to 2.1 min (bands at 665 k-points) on 16 vCPUs, summing to 14 min.", "BoltzTraP2, band interpolation and Boltzmann transport, 7 runs (46 atoms): from 3 s (10 bands, 35 irreducible k-points) to 47 s (11 bands, 1,330 irreducible k-points) on 4 vCPUs (AMD EPYC), summing to 83 s.", "Together these used 3.7 vCPU-hours."]}}